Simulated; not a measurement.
{"formula": "La3GaO", "space_group": "P4/mmm", "property": "relaxed structure and formation energy", "method": {"name": "r²SCAN", "program": "dft", "known_error": "On compounds other than oxides and halides in our tests, it missed measured formation enthalpies by 0.06 eV per atom and volumes by 1.6% on average. Its competing phases and elements may have used any of our builds. Put on one zero, their energies agreed within 0.13 meV per atom in nine of ten, but about one magnetic run in fifty ended in another state."}, "notes": ["A learned potential took the relaxation's first steps, and DFT finished it. No distortion of lower symmetry was looked for, except any that an order of spins or orbitals brings, so the crystal may be unstable against one.", "The hull is built from a list of measured and predicted phases of these elements, in the same method. Most of those were relaxed by a learned potential and then loosely by DFT, which in a few left the potential's cell as it was.", "The states at the Fermi level are averaged over about 0.1 eV.", "A label such as La1 counts that element's sites, in the structure's order.", "The formation energy is relative to double hcp La, α-Ga and O₂ molecules."], "values": {"formation_energy_eV_per_atom": -1.426, "energy_above_hull_meV_per_atom": 103, "cohesive_energy_eV_per_atom": 4.92, "band_gap_eV": 0.0, "states_at_fermi_level_per_eV_per_atom": 0.92, "unenhanced_sommerfeld_coefficient_mJ_per_K2_per_mol_of_atoms": 2.17, "density_g_per_cm3": 6.84, "volume_Å3_per_atom": 24.39, "magnetic_order": "none", "dimensions_of_bonding": 3, "is_polar": false, "nearest_neighbours_Å": {"La–O": 2.43, "La–Ga": 3.22}, "neighbours": {"La1": "4 O at 2.70 Å and 12 La (8 at 3.63 and 4 at 3.81 Å)", "La2": "1 O at 2.43 Å, 4 Ga at 3.22 Å and 9 La (1 at 3.52, 4 at 3.63 and 4 at 3.81 Å)", "Ga": "8 La at 3.22 Å [cube]", "O": "6 La (2 at 2.43 and 4 at 2.70 Å) [OLa₆ octahedron, uneven bonds]"}, "shortest_distances_of_other_pairs_Å": {"Ga–Ga": 3.81}, "lowest_mixture_of_other_formulas": [{"formula": "La3Ga", "space_group": "P2_1/c", "share_of_atoms": 0.4, "formation_energy_eV_per_atom": -0.38, "structure_is_from": "our own calculations"}, {"formula": "La2O3", "space_group": "P-3m1", "share_of_atoms": 0.333, "formation_energy_eV_per_atom": -3.683, "structure_is_from": "the Materials Project"}, {"formula": "La5Ga3", "space_group": "P4/ncc", "share_of_atoms": 0.267, "formation_energy_eV_per_atom": -0.557, "structure_is_from": "the Materials Project"}], "energy_above_that_mixture_meV_per_atom": 103}, "structure": {"cell": {"a": 3.815, "c": 8.379}, "sites": [["La", "1a", 0, 0, 0], ["La", "2h", 0.5, 0.5, 0.2901], ["Ga", "1b", 0, 0, 0.5], ["O", "1c", 0.5, 0.5, 0]], "relaxed_in": "r²SCAN", "before_relaxation": {"source": "a calculated one from the Alexandria database", "space_group": "P4/mmm", "cell": {"a": 3.816, "c": 8.424}, "sites": [["La", "1a", 0, 0, 0], ["La", "2h", 0.5, 0.5, 0.2884], ["Ga", "1b", 0, 0, 0.5], ["O", "1c", 0.5, 0.5, 0]]}}, "notes_on_the_results": {"notes": ["Through its 4 O, La1 shares edges with 4 La, and corners with 12 La (La–O–La 90 to 180°). Through its 1 O, La2 shares corners with 5 La (La–O–La 90 to 180°). That count leaves out Ga.", "Another structure of this formula, one built by analogy with a form of La₃AlO, in space group Pm-3m, lies 96 meV per atom below the crystal. That structure has a formation energy of −1.521 eV per atom and 25.1 Å³ per atom, and is listed with 5 atoms in its primitive cell. On its own mesh of k-points, that structure's gap is zero in r²SCAN.", "Weak moments appear on a coarse mesh of k-points, but not on the finest."]}, "run_times": {"relaxation_and_ground_state": ["The learned potential PET-MAD, first guess at the structure, which DFT may not use (5 atoms): 12 s on 4 vCPUs (AMD EPYC).", "r²SCAN single point, 7 runs (5 atoms): from 6 s (294 k-points, light settings) to 1.7 min (648 k-points, spin-polarised) on 4 vCPUs (Intel Xeon), summing to 3.5 min.", "r²SCAN relaxation, 3 runs (5 atoms): from 18 s (294 k-points, 5 steps) to 46 s (294 k-points, spin-polarised, 7 steps) on 4 vCPUs (Intel Xeon), summing to 94 s.", "r²SCAN single point with band energies (5 atoms, 384 k-points, bands at 178 k-points): 21 s on 4 vCPUs (Intel Xeon).", "Together these used 22 vCPU-minutes."]}}